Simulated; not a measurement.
{"formula": "AlVO4", "space_group": "C2/m", "property": "point defect", "of": {"defect": "Mo on V's site"}, "method": {"name": "r²SCAN supercell at one k-point, searched from several starting structures in PBEsol, relaxed in VASP, given its energies by single points in our DFT code, corrected for its size, and set against HSE06's band edges", "program": "VASP 6.6.1 for the supercells' structures, with our DFT code for their energies, our DFT code for the band edges and the permittivity, and pydefect 0.10.1 for the correction", "known_error": "Twenty donors' levels were 0.15 eV from measured ones on average, but the seven deeper than 0.1 eV were 0.4 off and the worst 1.4; formation energies were 0.5 eV off for Schottky and Frenkel pairs, nearly all in halides, and a like calculation of neutral oxygen vacancies was 0.8 eV off. All those tests but the oxygen vacancies' had VASP's energies for the supercells, and not our DFT code's. The cells weren't relaxed again in our DFT code, which would usually change the energies only slightly. A capture's relaxation and emission peak are more sensitive to that."}, "notes": ["Charges from +1 to −1 were calculated, in a supercell of 96 atoms whose images lie 9.6 Å apart. There, at one mean-value k-point, away from Γ, VASP relaxed ten defect structures with PBEsol, and then, with r²SCAN, the best at each charge that the defect held. A relaxation stops, often at its first step in the second functional, once it is predicted to gain under 4 meV more in the first or 8 meV in the second, and that gain is counted. One that runs out of steps may have up to 50 meV left. The size correction (after Kumagai and Oba) uses a static permittivity of 11 to 32 by axis.", "The remaining notes are on the crystal's structure and ground state.", "In our tests on thirteen oxides of pentavalent V, the gap in r²SCAN was from 13% narrower than the measured one to 30% wider, and more often wider."], "caution": "Some of these results are doubtful; see the notes after them.", "structure": {"cell": {"a": 11.665, "b": 3.601, "c": 6.372, "beta": 107.87}, "sites": [["Al", "4i", 0.2053, 0, 0.3179], ["V", "4i", 0.1012, 0, 0.7386], ["O", "4i", 0.0515, 0, 0.3465], ["O", "4i", 0.1405, 0, 0.0088], ["O", "4i", 0.2616, 0, 0.6476], ["O", "4i", 0.3667, 0, 0.3027]], "relaxed_in": "r²SCAN", "starting_structure": "a calculated one from the Alexandria database"}, "values": {"host_band_gap_eV": 3.87, "stable_charges": [1, 0], "further_charges_may_be_stable": true, "transition_levels": [{"charges": "+1/0", "above_valence_band_eV": 3.15, "below_conduction_band_eV": 0.73}], "formation_energy_with_fermi_level_at_valence_band_top_eV": {"+1": -2.73, "0": 0.41, "-1": 4.97}, "formation_energy_with_fermi_level_in_mid_gap_eV": -0.8, "growth_for_these_energies": {"favours_the_defect": "most", "chemical_potentials_from_elements_at_0_K_eV": {"Mo": -2.97, "V": -4.25}, "in_equilibrium_with": ["solid Al₂O₃ from the Materials Project", "solid V₆O₁₃ from the Materials Project", "solid Al₂Mo₃O₁₂ from the Materials Project"]}, "unpaired_electrons": {"+1": 0, "0": 1}, "capture_of_a_carrier": {"charge_before": 0, "captures": "hole", "zero_phonon_line_eV": 3.15, "relaxation_energy_eV": 0.72, "mean_phonon_energy_meV": 88, "huang_rhys_factor": null, "classical_barrier_to_nonradiative_capture_eV": null, "emission_peak_if_radiative_eV": 2.43, "emission_width_at_300_K_eV": 0.61}}, "ground_state": {"method": "r²SCAN", "program": "our DFT code", "energy_above_hull_meV_per_atom": 11, "magnetic_order": "none"}, "notes_on_the_results": {"notes": ["Aligned by the mean electrostatic potential, HSE06's valence-band top lies 0.72 eV below r²SCAN's, and its conduction-band bottom 0.48 eV above r²SCAN's, whose gap is 2.68 eV with the supercell's settings. Unless it is said below, a deep level stays put while those edges move, so its depth changes by that edge's shift.", "The formation energies and levels are from single points in our DFT code with r²SCAN, at the same k-point, on the structures that VASP relaxed: the perfect cell's and the defect's at charges of +1, 0 and −1. The elements' energies are our DFT code's too, as the chemical potentials are. The structures, the spins, the orbitals that decide which states count and the relaxation that follows a capture are VASP's. So are r²SCAN's own gap and band edges above, and the energy by which the perfect crystal traps a carrier, which therefore compares only roughly with the energies here.", "At a charge of +1, it has 4 O at 1.72 to 1.88 Å, where V had 4 O at 1.64 to 1.87 Å. At a charge of 0, with one unpaired electron and 61% of the atoms' spin on one V, it has 6 O at 1.76 to 2.13 Å, where V had 5 O at 1.64 to 2.12 Å.", "At a charge of 0 the defect can capture a hole from the valence-band top, which frees 3.15 eV. The atoms then move, by 1.3 amu^½ Å in mass-weighted distance, and give 0.72 eV to phonons, so the emission peaks at 2.43 eV. Of that relaxation, 0.26 eV is the correction for the cell's size, mostly for the ions' polarisation beyond it. The motion and its forces are only those within the cell. By the forces that set off that motion, the phonons' mean energy is 88 meV. That makes the band 0.59 eV wide at half its height in the cold, and 0.61 eV at 300 K. The classical barrier to capture and the Huang–Rhys factor are too sensitive to the small forces that were left on the initial structure to be given. Any error in HSE06's gap passes into these energies. Stiff modes rule the phonons' mean energy, so a Huang–Rhys factor made from it would be a lower bound. This isn't the light of a transition within Mo's own d or f shells, which wasn't calculated. The hole is taken from its band's edge, though by this method it first traps itself in this crystal, by 0.50 eV, which would lower the zero-phonon line by as much. In our tests in GaN, this method's emission peaks were 0.15 to 0.9 eV too low.", "Where Mo has a partly filled d or f shell, its levels are less sure, since r²SCAN misplaces such a shell. At a charge of −1 the extra electrons spread widely from each of the search's usual starting structures that settled in PBEsol, whose conduction band lies too low. A DX centre isn't ruled out.", "O₂ is taken as no richer than at 1000 K and 1 bar, and all else is at 0 K. With the Fermi level less than 2.73 eV above the valence-band top its energy is below zero, so it would form until it had pushed the Fermi level back.", "At a charge of −1, where it isn't stable, the last carriers may be the band's own, which only so small a cell holds near the defect. Only the nearest neighbours are listed, so longer bonds may be left out. In such a compound of V, HSE06's gap may be too wide as well as too narrow, and the levels' depths err with it. The edges' error also passes into the formation energies of charged states, and of those with a shallow or localised carrier.", "The remaining notes are on the crystal's structure and ground state.", "The crystal lies 11 meV per atom above another structure of this formula, one from the Materials Project in space group P-1."]}, "run_times": {"this_property": ["Our DFT code, r²SCAN single point (12 atoms, 80 k-points): 7 s on 4 vCPUs (Intel Xeon).", "Our DFT code, HSE06 single point with band energies (12 atoms, 80 k-points, bands at 8 k-points): 76 s on 16 vCPUs (Intel Xeon).", "Our DFT code, r²SCAN single point with band energies (12 atoms, 196 k-points, bands at 4 k-points): 13 s on 4 vCPUs (Intel Xeon).", "Our DFT code, r²SCAN DFPT Γ-point phonons, permittivity and Born charges with their ground state (12 atoms, 120 k-points, further k-points of its own for the field's response): 20 s on 16 vCPUs (AMD EPYC).", "pydefect, finite-size charge corrections, 12 runs: 2 to 3 s each on 4 vCPUs (Intel Xeon), summing to 25 s.", "Our DFT code, r²SCAN single point, 4 runs (96 atoms, 1 k-point): from 39 s to 2.1 min (spin-polarised) on 4 vCPUs (Intel Xeon), summing to 4.3 min.", "Its runs, timed or not, include those on the perfect crystal, and any on an element, but not those behind its hull of competing phases."]}}